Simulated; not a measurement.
{"formula": "SrH2", "space_group": "Pnma", "property": "relaxed structure and ground state", "method": {"name": "LAK", "program": "VASP 6.6.1", "in_general": "The crystal is relaxed with density functional theory in VASP, a plane-wave PAW code, using LAK, a meta-GGA functional, with spin. DFT starts from a learned potential's guess (PET-MAD or PET-OMat) where that lies near the starting structure, and from the starting structure too where the guess goes far. A few collinear magnetic orders are tried wherever a moment survives, and the relaxation keeps the starting symmetry unless such an order lowers it. All this is at 0 K, for perfectly ordered crystals, without zero-point energy, spin–orbit coupling, a Hubbard U or long-range dispersion forces. VASP gives the energies, forces and stresses, and our own optimiser moves the atoms and the cell, with the stress corrected for the finite cutoff."}, "values": {"volume_Å3_per_atom": 15.2, "density_g_per_cm3": 3.27, "formation_energy_eV_per_atom": -0.669, "band_gap_eV": 3.88, "least_direct_gap_eV": 4.55, "magnetic_order": "none"}, "structure": {"cell": {"a": 6.405, "b": 3.858, "c": 7.379}, "sites": [["Sr", "4c", 0.2403, 0.25, 0.1124], ["H", "4c", 0.3558, 0.25, 0.4277], ["H", "4c", 0.4724, 0.25, 0.8248]], "relaxed_in": "LAK", "starting_structure": "a measured one, of the deuterated compound, from the Crystallography Open Database", "before_relaxation": {"space_group": "Pnma", "cell": {"a": 6.361, "b": 3.857, "c": 7.303}, "sites": [["Sr", "4c", 0.2393, 0.25, 0.1105], ["H", "4c", 0.37, 0.25, 0.42], ["H", "4c", 0.45, 0.25, 0.83]]}}, "measured": ["Measured at 293 K: a = 6.361 Å, b = 3.857 Å and c = 7.303 Å (European Journal of Solid State and Inorganic Chemistry 33, 453, 1996; COD 4030810). That crystal had deuterium in place of hydrogen. The relaxed volume is 1.8% larger. In the measured cell, the relaxed fractional coordinates put every atom but H within 0.02 Å of its measured place, and every H within 0.15 Å."], "notes_on_the_results": {"notes": ["Relaxed SrH₂: space group Pnma, 12 atoms in the primitive cell, 15.20 Å³ per atom, 3.27 g/cm³", "Neighbours: Sr has 9 H at 2.44 to 2.83 Å. H1 has 4 Sr (3 at 2.44 and 1 at 2.48 Å). H2 has 5 Sr (1 at 2.59, 2 at 2.71 and 2 at 2.83 Å). The shortest Sr–Sr distance is 3.79 Å.", "DFT ends in this structure both from the starting structure and from a learned potential's guess.", "Formation energy: −0.669 eV per atom, from fcc Sr (space group Fm-3m) and H₂ molecules.", "Magnetism: no moments survive from a start with parallel spins.", "Band gap (LAK): 3.88 eV, indirect, from Γ to a point near k = (0.42, 0.37, 0). The least direct gap is 4.55 eV, at a point near k = (0, 0, 0.29). Here k is in the reciprocal axes of the conventional cell."]}, "run_times": {"this_calculation": ["VASP, LAK single point, 3 runs (12 atoms): from 79 s (45 k-points, spin-polarised, light settings) to 86 s (108 k-points) on 4 vCPUs (Intel Xeon), summing to 4.1 min.", "The learned potential PET-OMat, finite-difference Hessian to precondition DFT's relaxation, 2 runs (12 atoms): 7 to 8 s each on 4 vCPUs (Intel Xeon).", "VASP, LAK relaxation, 2 runs (12 atoms): 2.4 min (45 k-points, 3 steps) and 3.0 min (24 k-points, 4 steps) on 4 vCPUs (Intel Xeon).", "VASP, LAK single point with band energies (12 atoms, 54 k-points, bands at 145 k-points): 6.3 min on 4 vCPUs (Intel Xeon).", "Together these used 64 vCPU-minutes."]}}